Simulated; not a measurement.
{"formula": "TiFeRuIr", "space_group": "F-43m", "property": "orbital make-up of the electronic states", "method": {"name": "r²SCAN, with Löwdin's projections of the states", "program": "our DFT code", "known_error": "In our tests on 61 crystals, our DFT code and VASP agreed within 0.05 eV on a centre and 1 point on a share nine times in ten, but another choice of orbitals often changes a share by 10 to 60% of itself, and typically moves a centre by 0.1 eV, or by 0.3 for an early metal's d and 0.7 for a metal's p."}, "notes": ["Our DFT code projects the states on free atoms' orbitals, made orthogonal by Löwdin's method, and our own script averages over energy, so counts and shares are approximate.", "A shell's centre is the mean energy of the middle 80% of its filled states, over all its element's atoms, and its marks are the means around their 10% and 90% points. Its count includes its share of the bonds, so a formally empty shell has one too.", "Energies are from the Fermi level, and states are counted down to −12 eV, or −17 for Ti 3d. A shell may have gaps between its marks, so its centre is a mean and needn't be a level. Weight in a distant band can pull a mark far out, and the centre too.", "Densities of states are of both spins, and are converged to about 5%, except beside narrow peaks and in dips. Those at the Fermi level are averaged over about 0.1 eV, so beside a steep edge they take in its tail.", "The rest of the states lies in shells that aren't named, such as most elements' outer s, or in no orbital, as between the atoms. Most metals' empty p shells aren't projected on, so their neighbours' counts and shares take in part of that weight.", "These states are calculated without spin–orbit coupling, which would split Ir 5d.", "The remaining notes are on the crystal's structure and ground state.", "r²SCAN puts the magnetic metals Cr, Fe and Co too low in energy beside many of their compounds, so one that has been made can seem unstable, most of all where that element is among its competing phases.", "The magnetic orders were compared without spin–orbit coupling, which is strong on Ru, and can change which is lowest.", "r²SCAN can give a metal moments that are too large, or that the real one lacks, and can choose the wrong order."], "values": {"filled_shells": {"Ti 3d": {"electrons_per_atom": 2.8, "centre_eV": -2.89, "lower_mark_eV": -5.4, "upper_mark_eV": -0.8}, "Fe 3d": {"electrons_per_atom": 6.4, "centre_eV": -4.1, "lower_mark_eV": -5.7, "upper_mark_eV": -1.7}, "Ru 4d": {"electrons_per_atom": 7.5, "centre_eV": -2.76, "lower_mark_eV": -5.2, "upper_mark_eV": -1.1}, "Ir 5d": {"electrons_per_atom": 8.0, "centre_eV": -3.59, "lower_mark_eV": -5.4, "upper_mark_eV": -1.5}}, "states_at_the_fermi_level_per_eV_per_atom": 0.22, "mean_states_per_eV_per_atom_in_ranges_from_the_fermi_level": {"−1.5 to 0 eV": 0.63, "−0.3 to 0 eV": 0.26, "0 to 0.3 eV": 0.25, "0 to 1.5 eV": 1.09}, "shares_at_the_fermi_level_percent": {"Ti 3d": 27, "Fe 3d": 22, "Ru 4d": 18, "Ir 5d": 13, "the rest": 20}, "states_at_the_fermi_level_per_eV_per_atom_of_its_element": {"Ti 3d": 0.24, "Fe 3d": 0.19, "Ru 4d": 0.16, "Ir 5d": 0.12}}, "structure": {"cell": {"a": 6.073}, "sites": [["Ti", "4a", 0, 0, 0], ["Fe", "4b", 0.5, 0.5, 0.5], ["Ru", "4c", 0.25, 0.25, 0.25], ["Ir", "4d", 0.75, 0.75, 0.75]], "relaxed_in": "r²SCAN", "starting_structure": "a calculated one from the Alexandria database"}, "ground_state": {"method": "r²SCAN", "program": "our DFT code", "energy_above_hull_meV_per_atom": 4, "magnetic_order": "ferromagnetic"}, "notes_on_the_results": {"notes": ["Within 1.5 eV of the Fermi level the density of states, per eV and atom and averaged over about 0.1 eV, is highest (1.76) at +0.95 eV. Within 1.5 eV of the Fermi level it is lowest (0.21) at +0.10 eV."]}, "run_times": {"this_property": ["Our DFT code, r²SCAN single point with density of states (4 atoms, 10×10×10 k-mesh, 19×19×19 k-mesh for the density of states, spin-polarised): 47 s on 4 vCPUs (Intel Xeon)."]}}